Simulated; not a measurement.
{"formula": "LiGeSe2", "space_group": "P-1", "property": "point defect", "of": {"defect": "Br on Se's site", "site": ["Se", "2i", 0.2605, 0.6643, 0.0712]}, "method": {"name": "DD-RSH-CAM supercell at one k-point, with the atoms held where r²SCAN left them after a search in PBEsol, and corrected for its size", "program": "VASP 6.6.1, with our DFT code for the band gap and the permittivities, and pydefect 0.10.1 for the correction", "known_error": "Seventeen donors' levels were 0.19 eV from measured ones on average, but the six deeper than 0.1 eV were 0.4 off and the worst 1.7."}, "notes": ["VASP then ran DD-RSH-CAM on four of the defect's structures and on the perfect cell, with the atoms held. Those are the states that were stable in r²SCAN or might become so, and the hybrid hasn't tested any other charge. The valence-band top is the perfect cell's highest level, moved by r²SCAN's step from its k-point to the true top, and the gap of 2.6 eV is DD-RSH-CAM's by our DFT code. DD-RSH-CAM's share of exact exchange falls from 100% at short range to 17% at long range, which is the inverse of the crystal's electronic permittivity, and is half way between at 0.4 Å.", "Only the nearest neighbours are listed, so longer bonds may be left out.", "The remaining notes are on the crystal's structure and ground state.", "The gap in r²SCAN is typically 20 to 30% too narrow, by our tests."], "structure": {"cell": {"a": 6.873, "b": 8.739, "c": 10.722, "alpha": 74.21, "beta": 76.09, "gamma": 68.93}, "sites": [["Li", "1a", 0, 0, 0], ["Li", "1f", 0.5, 0, 0.5], ["Li", "2i", 0.0093, 0.3525, 0.6913], ["Li", "2i", 0.4697, 0.3136, 0.176], ["Ge", "2i", 0.0405, 0.0275, 0.2948], ["Ge", "2i", 0.0521, 0.742, 0.5962], ["Ge", "2i", 0.0674, 0.616, 0.947], ["Se", "2i", 0.231, 0.3289, 0.4197], ["Se", "2i", 0.2391, 0.1417, 0.0957], ["Se", "2i", 0.2438, 0.0181, 0.7482], ["Se", "2i", 0.2605, 0.6643, 0.0712], ["Se", "2i", 0.2735, 0.5305, 0.7441], ["Se", "2i", 0.2945, 0.7849, 0.3965]], "relaxed_in": "r²SCAN", "starting_structure": "a measured one from the Crystallography Open Database"}, "values": {"host_band_gap_eV": 2.6, "stable_charges": [1, -1], "transition_levels": [{"charges": "+1/-1", "above_valence_band_eV": 1.78, "below_conduction_band_eV": 0.83}]}, "ground_state": {"method": "r²SCAN", "program": "our DFT code", "energy_above_hull_meV_per_atom": 0, "magnetic_order": "none"}, "notes_on_the_results": {"notes": ["Charges from +1 to −1 were calculated, in a supercell of 72 atoms whose images lie 11.8 Å apart. There, at one mean-value k-point, away from Γ, VASP relaxed 13 defect structures with PBEsol, and then, with r²SCAN, the best at each charge that the defect held. A relaxation stops, often at its first step in the second functional, once it is predicted to gain under 4 meV more in the first or 8 meV in the second, and that gain is counted. One that runs out of steps may have up to 50 meV left. The size correction (after Kumagai and Oba) uses a static permittivity of 11 to 22 by axis. Of three sites it is on the one that is lowest at a charge of +1, by 0.03 and 0.84 eV in PBEsol. Its other charges were started only there, and on another site its levels may differ. Of the six sites that Se has, only three were calculated.", "As the Fermi level rises through the gap, the defect's charge goes from +1 to −1. (+1/−1) lies 1.78 eV above the valence-band top and 0.83 eV below the conduction-band bottom. It takes more than one electron at once (negative U), and there the charge 0 lies 0.20 eV higher.", "Counting from the valence-band top, the study from r²SCAN's energies, in HSE06's gap of 2.1 eV, has (+1/−1) at 1.37 eV. That puts (+1/−1) 0.69 eV below HSE06's conduction-band bottom.", "At a charge of +1, it has 1 Ge at 2.42 Å, where Se had 1 Ge at 2.30 Å and 1 Li at 2.77 Å (of which 1 Li is now 2.97 Å away). At a charge of −1, it has 3 Li at 2.65 to 3.05 Å and 1 Ge at 2.99 Å, where Se had 1 Ge at 2.30 Å and 3 Li at 2.77 to 2.85 Å, and lies 0.8 Å off the site, and one Se atom has moved 0.7 Å away from the defect's site."]}, "run_times": {"this_property": ["Our DFT code, r²SCAN DFPT permittivity and Born charges with their ground state (24 atoms, 30 k-points, further k-points of its own for the field's response): 5.7 min on 16 vCPUs (Intel Xeon).", "Our DFT code, RPA@r²SCAN dielectric matrix at one q-point with its ground state (24 atoms, 2 k-points, 2,382 empty bands, 100 eV screening cutoff): 4.1 min on 16 vCPUs (Intel Xeon).", "Our DFT code, DD-RSH-CAM single point (24 atoms, 18 k-points): 3.0 min on 32 vCPUs (Intel Xeon).", "Our DFT code, DD-RSH-CAM's screened stand-in single point with band energies (24 atoms, 18 k-points, bands at 4 k-points): 4.7 min on 32 vCPUs (Intel Xeon).", "Our DFT code, r²SCAN single point (24 atoms, 18 k-points): 18 s on 4 vCPUs (AMD EPYC).", "Our DFT code, HSE06 single point with band energies (24 atoms, 18 k-points, bands at 4 k-points): 3.5 min on 32 vCPUs (AMD EPYC).", "Our DFT code, r²SCAN single point with band energies (24 atoms, 48 k-points, bands at 4 k-points): 17 s on 16 vCPUs (AMD EPYC).", "Our DFT code, r²SCAN DFPT Γ-point phonons, permittivity and Born charges with their ground state (24 atoms, 30 k-points, further k-points of its own for the field's response): 5.2 min on 16 vCPUs (AMD EPYC).", "Our DFT code, r²SCAN DFPT Γ-point phonons with their ground state (24 atoms, 120 k-points): 8.8 min on 16 vCPUs (AMD EPYC).", "pydefect, finite-size charge corrections, 29 runs: 2 to 4 s each on 4 vCPUs (AMD EPYC), summing to 88 s.", "Its runs, timed or not, include those on the perfect crystal, and the semilocal search for the defect's structures."]}}